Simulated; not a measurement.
{"property": "core-level binding energies and their shifts (XPS)", "surface": "bare α-Al₂O₃(0001)", "species": "H2Se (hydrogen selenide), adsorbed whole. Its Se is bonded to 1 Al of the surface.", "structure_from": "r²SCAN+rVV10 in our DFT code relaxed it, after a search with a learned potential. It's the lowest structure found in which the adsorbate stays whole, but the search also met a lower product of a reaction. In that functional it lies at -0.96 eV from the clean slab and the free adsorbate.", "series": ["Core levels after adsorption of the hydrides of Ge, As, Se and Br on bare α-Al₂O₃(0001), changing the element", "Core levels after adsorption of the hydrides of group 16 on bare α-Al₂O₃(0001), changing the element", "Core levels after adsorption of H2Se on bare oxides, changing the oxide", "Core levels after adsorption of H2Se on α-Al₂O₃(0001), changing how the surface is ended"], "slab": "The slab was cut from the bulk crystal, with 4 Al–O₃–Al layers, of which the lowest is held. Its back is bare and relaxed. Here its cell has 56 Al, 84 O, Se and 2 H in all, on 1.37 nm², which makes 0.73 of the added species per nm².", "definition": "A binding energy is the energy that takes one electron out of that atom's core shell, with the other electrons relaxed and the nuclei held, as in the main line of an X-ray photoelectron spectrum (XPS). It counts from the clean face's vacuum level, with the substrate's own lines held where they are on the clean face, as spectra are aligned in practice. A measured spectrum counts from the sample's Fermi level, and so lies several eV lower, so it's the distances between the lines here, the substrate's included, that compare with one. A shift is this line less the other, so that a positive one is a higher binding energy. Its initial-state part is the change in the depth of the shell's Kohn–Sham level without a hole, and its final-state part is the rest, which is negative where the hole is better screened. Satellites, multiplets and vibrations are left out.", "method": "Plane-wave PAW DFT in VASP 6.6.1, in r²SCAN, HSE06 and PBEsol, all on that one structure, with a cutoff of 450 eV, real-space projectors, Gaussian smearing of 0.05 eV, the Γ point, and the Coulomb kernel cut off across the vacuum. The PAW files are Al_GW, O, Se_GW and H. Each energy is the difference of two self-consistent total energies, with and without the hole (ΔSCF). The hole is spherical and has no spin, and the rest of the core is frozen. The runs have no spin. The electron leaves the slab. Our own classical correction turns the thin slab, with a hole in every cell, into a thick solid with one hole. It treats the hole as a charge in a layered dielectric (after Komsa and Pasquarello, Phys. Rev. Lett. 110, 095505, 2013), whose permittivity is the slab's own answer to a field in r²SCAN. With a hole the bands' fillings are held, with few or no empty bands, so VASP's warnings of too few bands and of their order are expected. The energy is minimised until a step gains under 3 meV, or for at most 16 steps (twice, if those still gain over 30), in PBEsol from the ground state's orbitals, and then in each other functional from the last one's. That aims at the state which grows out of the ground state, though where the hole pulls an empty level down, electrons can drift into it. Charges are Bader's, from critic2, and count the hole's own. They're only a rough guide to a shift, since a hole makes its atom's basin swell, and the border between two atoms of one element moves easily. So a species' gain of Bader electrons overstates what the hole draws from the slab, most of all where its atom is bonded to the surface. A bond here is a distance within about 0.4 Å of the sum of two covalent radii.", "scale": "The calculation gives only differences, so each functional is made to match one measured line of each element, which no shift depends on: Se 3d5/2 at 53.1 eV from the Fermi level in 2H-NbSe₂ (as given by Merentsov et al., 2023), with HSE06 made to match r²SCAN on H2Se gas instead; Al 2p3/2 at 72.7 eV from the Fermi level in aluminium (as given by Preobrajenski et al., 2021), with HSE06 made to match r²SCAN on AlCl3 gas instead; O 1s at 539.9 eV in H2O gas (as given by Ozaki et al., 2016). ", "known_errors": "Our lab check was on OH, water and small molecules on oxides, half of them on TiO₂. r²SCAN missed 14 measured shifts between two lines of one element in one sample by 0.30 eV on average, or 11% of their mean size (HSE06 by 0.31 eV and PBEsol by 0.29 eV), and by 1.1 at most, and had the right sign in 14 of the 14 of 0.2 eV or more. It missed 4 distances between lines of unlike elements by 0.34 eV on average, or 0.16% (HSE06 by 0.26 eV and PBEsol by 0.53 eV), and by 0.5 at most. That met our own marks. It had no case like this one, with such a species on this sort of substrate, so these values' errors may be larger. The scale of Se and Al is set in a metallic crystal, and carries over to other materials less well. On such scales r²SCAN's binding energies of gases were off from measurements by -0.1 to +0.1 eV for Sn, -1.2 to -0.3 eV for Ti, -1.1 to -0.3 eV for Cr, +0.3 to +0.4 eV for Fe and +0.2 to +0.9 eV for Co (at most 0.3%), and no other element was tested. A distance between such a line and another element's has that error too, and shifts between like compounds should be surer. On the molecules by which we chose the PAW files, r²SCAN's shifts differed on average from those of all-electron PySCF, whose whole core relaxes, by 0.03 eV for Se (2%; 2 molecules; 0.03 eV in the final-state part alone), 0.15 eV for Al (6%; 6 molecules; 0.09 eV in the final-state part alone) and 0.03 eV for O (2%; 8 molecules; 0.05 eV in the final-state part alone). In tests on a few insulators and semiconductors, a line moved by 0.03 eV on average and 0.16 at most with the holes twice as far apart, at the same coverage (21 holes, in PBEsol); by 0.03 eV on average and 0.10 at most with a thicker slab (9 holes, in PBEsol); by 0.01 eV on average and 0.08 at most with a finer k-mesh (15 holes, in PBEsol); by 0.03 eV on average and 0.13 at most with a cutoff of 600 eV and exact projectors (9 holes, in r²SCAN). Between our thin slabs of one compound, the distance of the substrate's own lines from each other varies by up to about 0.4 eV (0.7 in SrTiO₃). No shift of a surface species from a free molecule was checked against measurements, and such a one also has the error of the face's vacuum level. The lines are for this coverage, and include the field of the species in the other cells. In three PBEsol tests outside metals, a quarter of the coverage moved a line by 0.14 to 0.37 eV, or 14 to 27% of the species' change to the vacuum level. A line also depends on its structure: bonds 0.02 Å shorter moved one molecule's Hf 4f by 0.22 eV.", "substrate": {"about": "Its own lines are of a hole on one atom near the clean slab's middle, which is only 3 Å under its outermost atoms, moved by their initial-state shifts to the mean of that element's atoms there.", "binding_energy_eV": {"Al 2p3/2": {"r²SCAN": 78.69, "HSE06": 78.57, "PBEsol": 78.47}, "O 1s": {"r²SCAN": 535.34, "HSE06": 535.24, "PBEsol": 535.46}}, "electronic_permittivity_in_the_slab's_middle_in_r²SCAN": 3.2, "change_of_the_vacuum_level_from_the_clean_face's_in_r²SCAN_eV": -0.28}, "lines": [{"line": "Se 3d5/2", "atom": "Se1", "which_is": "Se in H2Se, bonded to 2 H, and to Al of the surface", "atoms_like_it_with_itself": 1, "bond_lengths_ang": {"H": [1.47, 1.5], "surface Al": [2.56]}, "height_over_the_clean_face's_outermost_heavy_atom_ang": 2.6, "binding_energy_eV": {"r²SCAN": 62.06, "HSE06": 62.11, "PBEsol": 61.72}, "shifts": [{"from": "free H2Se's Se bonded to 2 H", "eV": {"r²SCAN": -0.41, "HSE06": -0.36, "PBEsol": -0.49}, "initial-state_part_in_r²SCAN_eV": 1.05, "final-state_part_in_r²SCAN_eV": -1.46}], "in_r²SCAN": {"bader_charge_without_and_with_the_hole_e": [-0.04, 0.11], "species'_gain_of_bader_electrons_with_the_hole": 0.22, "correction_for_the_hole's_images_already_included_eV": 2.48}}, {"line": "Al 2p3/2", "atom": "Al2", "which_is": "surface Al bonded to 3 O, and to Se of the species", "atoms_like_it_with_itself": 1, "bond_lengths_ang": {"O": [1.71, 1.71, 1.72], "species Se": [2.56]}, "height_over_the_clean_face's_outermost_heavy_atom_ang": 0.3, "binding_energy_eV": {"r²SCAN": 78.53, "HSE06": 78.49, "PBEsol": 78.42}, "shifts": [{"from": "the substrate's own line", "eV": {"r²SCAN": -0.16, "HSE06": -0.08, "PBEsol": -0.06}, "initial-state_part_in_r²SCAN_eV": -0.36, "final-state_part_in_r²SCAN_eV": 0.2}], "in_r²SCAN": {"bader_charge_without_and_with_the_hole_e": [2.44, 2.76], "correction_for_the_hole's_images_already_included_eV": 2.26}}], "agreement_of_the_functionals": {"shifts_whose_sign_they_agree_on": 1, "shifts_whose_sign_they_disagree_on": 0, "other_shifts_within_0.1_eV_of_zero_in_one_or_more": 1, "their_mean_span": "0.12 eV, or 40% of the shifts' mean size"}, "clean_face's_top_atoms'_binding_energies_in_r²SCAN_eV": ["Al bonded to 3 O, 0.0 Å deep: 79.04", "Al bonded to 6 O, 1.0 Å deep: 78.19", "Al bonded to 6 O, 1.3 Å deep: 78.65"], "structure": {"about": "In Å, with z along the outward normal. The atoms with lines are numbered, and the rest of the species and the slab's nearest atoms follow.", "cell_ang": [[12.576, 0.0, 0.0], [-6.288, 10.891, 0.0], [0.0, 0.0, 20.0]], "atoms": ["Se1 0.00 0.00 0.00", "Al2 -0.38 0.98 -2.33", "H 0.15 -1.14 -0.97", "H -1.40 -0.34 0.27", "O -0.65 2.61 -2.75", "O -1.66 -0.06 -2.80", "O 1.17 0.40 -2.80", "O 0.23 -2.01 -2.71", "Al -1.28 -1.59 -3.63", "Al -2.16 3.04 -3.62", "Al 2.30 1.50 -3.63", "O -1.90 1.61 -4.92", "O -0.16 -0.66 -4.92", "O 0.93 1.99 -4.93", "O -3.29 1.95 -2.75", "O 1.92 3.02 -2.75", "Al 0.52 -3.69 -2.74", "Al 0.51 3.55 -3.90", "Al 1.41 -1.07 -3.92", "Al -3.06 0.47 -3.91", "O 2.80 -1.64 -2.75", "Al -0.38 0.98 -5.77", "O -2.39 -2.71 -2.76"]}, "run_times": ["the ground state of a slab in VASP, in PBEsol and then r²SCAN and then HSE06, with its answer to a field (143 atoms): 1,331 s on 16 vCPUs (AMD EPYC).", "a core hole of a slab in VASP, in PBEsol and then r²SCAN and then HSE06, 2 runs (143 atoms): 739 to 810 s each on 16 vCPUs (AMD EPYC, Intel Xeon)."]}